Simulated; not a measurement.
{"formula": "AgInO2", "space_group": "R-3m", "property": "relaxed structure and ground state", "method": {"name": "PBE+D3", "program": "dft", "in_general": "The crystal is relaxed with density functional theory in a plane-wave PAW code, using PBE+D3, with spin. That is PBE, a GGA functional, with the D3(BJ) correction for dispersion forces. DFT starts from a learned potential's guess (PET-MAD or PET-OMat) where that lies near the starting structure, and from the starting structure too where the guess goes far. A few collinear magnetic orders are tried wherever a moment survives, and the relaxation keeps the starting symmetry unless such an order lowers it. All this is at 0 K, for perfectly ordered crystals, without zero-point energy, spin–orbit coupling or a Hubbard U."}, "values": {"volume_Å3_per_atom": 14.95, "density_g_per_cm3": 7.07, "formation_energy_eV_per_atom": -1.053, "band_gap_eV": 0.27, "least_direct_gap_eV": 0.99, "magnetic_order": "none"}, "structure": {"cell": {"a": 3.3, "c": 19.021}, "sites": [["Ag", "3a", 0, 0, 0], ["In", "3b", 0, 0, 0.5], ["O", "6c", 0, 0, 0.1096]], "relaxed_in": "PBE+D3", "starting_structure": "a measured one from the Crystallography Open Database", "before_relaxation": {"space_group": "R-3m", "cell": {"a": 3.277, "c": 18.878}, "sites": [["Ag", "3a", 0, 0, 0], ["In", "3b", 0, 0, 0.5], ["O", "6c", 0, 0, 0.11]]}}, "measured": ["Measured at an unlisted temperature: a = 3.277 Å and c = 18.878 Å (Köhler and Jansen, Journal of Solid State Chemistry, 1987; COD 1509397). The relaxed volume is 2.2% larger. In the measured cell, the relaxed fractional coordinates put every atom within 0.01 Å of its measured place."], "notes_on_the_results": {"notes": ["Relaxed AgInO₂: space group R-3m, 4 atoms in the primitive cell, 14.95 Å³ per atom, 7.07 g/cm³", "Neighbours: Ag has 2 O at 2.08 Å (180° apart). In has 6 O at 2.19 Å [InO₆ octahedron, angles 82 to 98°]. O has 1 Ag at 2.08 Å and 3 In at 2.19 Å. The shortest Ag–Ag distance is 3.30 Å, In–In 3.30 Å and Ag–In 3.70 Å.", "Formation energy: −1.053 eV per atom, from fcc Ag (space group Fm-3m), fcc In (space group Fm-3m, not its usual form) and O₂ molecules.", "Magnetism: no moments. No lower state came from starting with parallel or opposed spins.", "Band gap (PBE+D3): 0.27 eV, indirect, from a point near k = (0.12, 0.44, 1) to Γ. The least direct gap is 0.99 eV, at Γ. Here k is in the reciprocal axes of the conventional cell."]}, "run_times": {"this_calculation": ["PBE+D3 single point, 6 runs: from 2 s (4 atoms, 256 k-points, light settings) to 4 s (8 atoms, 128 k-points, spin-polarised, light settings) on 4 vCPUs (AMD EPYC), summing to 18 s.", "PBE+D3 relaxation (4 atoms, 432 k-points, 6 steps): 5 s on 4 vCPUs (AMD EPYC).", "PBE+D3 single point with band energies, 2 runs (4 atoms, 400 k-points): 3 s (bands at 33 k-points) and 4 s (bands at 214 k-points) on 4 vCPUs (AMD EPYC).", "s-dftd3, D3 dispersion energies at several volumes (4 atoms): 1 s on 4 vCPUs (Intel Xeon).", "Together these used 2.1 vCPU-minutes."]}}